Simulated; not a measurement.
{"property": "how strain changes a hop's barrier", "host": "zinc-blende CdTe", "formula": "CdTe", "defect": "an interstitial Br", "symbol": "Br_i", "method": "Plane-wave PAW DFT, in a supercell of 256 sites with one k-point away from Γ, Gaussian smearing of 0.01 eV and no symmetry, at 0 K and without vibrations, dispersion or spin–orbit coupling. The starts are the lowest form and the highest saddle of the lowest path for long-range travel that a search with elastic bands had found in r²SCAN, without strain and with an older build. r²SCAN relaxed the atoms to 0.005 eV/Å without strain, and to 0.01 at each strain of the series. The saddle, to twice those forces, came from a minimum-mode search that tested its curvature and order once but not its ends, and was mostly followed by relaxations across that mode and our own Newton steps along it. HSE06 and PBEsol each moved the atoms again, without strain. Each method has its own lattice and elastic constants, and its cutoff's middle is 450 eV in r²SCAN, 390 eV in HSE06 and 390 eV in PBEsol. Each relaxed cell was searched for lower electronic states. A strained one starts from the unstrained structure and magnetic order, so another form may come lower under strain. Dipoles come from the stress less the perfect supercell's, averaged over the defect's own symmetry. Charged formation energies have Kumagai and Oba's correction, with r²SCAN's static permittivity and its slope in the strain. Their dipoles take the band edge's own slope, in place of the program's estimated offset. A barrier is a plain difference of energies.", "known_error": "This kind missed its check against measurements. The main methods missed five measured migration volumes, all small, by 93% of their mean size on average. Only one was in a host with a gap, germanium, where r²SCAN has the right sign but over twice the size. No saddle's anisotropy was checked. A migration volume can depend on the supercell's size, mostly in oxides and Ge. In r²SCAN a larger supercell changed 13 of 77 migration volumes by over 10% and 0.5 Å³, with a median of 19% among those. Ten of them were among the 32 in oxides, and two among the five in Ge.", "definitions": "Strain and stress are positive in tension. The conventional cell's a lies along x and its b in the plane of x and y, and tensors are listed as xx, yy, zz, yz, xz and xy. The elastic dipole is minus the formation energy's slope in the strain, with the atoms' chemical potentials fixed. The relaxation volume is that energy's slope in the pressure, where 1 Å³ is 6.24 meV/GPa. It's the crystal's change of volume at a fixed number of sites. An atom's listed neighbours are only its nearest, and may leave out bonds that are over about a tenth longer. A charged defect's values depend on where its electrons go, and have the Fermi level tied to the valence band's top unless they name the conduction band. Where a strain splits either edge, dipoles and slopes take its mean. The barrier is the saddle's energy over the lowest form's, which needn't lie beside it, and leaves out the defect's formation. The migration dipole is the saddle's less the mean over the lowest form's orientations, and a positive migration volume means that pressure raises the barrier. Under biaxial strain the crystal is a film on the named plane with a free face, and under uniaxial stress a bar along the named direction with free sides, both by linear elasticity. Slopes are for the printed orientation under each equivalent plane or direction. The series takes at each sign the one that lowers the energy most, as if the defect could turn, and does so for the form and the saddle separately, so it gives the easiest copy of this hop, which needn't be enough for long-range travel. The barrier's slopes hold only while a strain splits the lowest form's orientations by less than kT.", "notes": ["Another form lay within 0.15 eV of the lowest, and could fall below it under strain.", "This charge needn't be the stable one at a given Fermi level."], "host_crystal": {"space_group": "F-43m", "a_b_c_Å": {"r²SCAN": [6.557, 6.557, 6.557], "HSE06": [6.564, 6.564, 6.564], "PBEsol": [6.489, 6.489, 6.489]}, "volume_per_atom_Å3": {"r²SCAN": 35.25, "HSE06": 35.35, "PBEsol": 34.16}, "bulk_modulus_GPa": {"r²SCAN": 40, "HSE06": 40, "PBEsol": 41}, "elastic_constants_in_r²SCAN_GPa": {"C11": 52, "C12": 35, "C44": 20}, "band_gap_eV": {"r²SCAN": 1.17, "HSE06": 1.5, "PBEsol": 0.65}, "gap_under_pressure_meV_per_GPa": {"r²SCAN": 79.7, "HSE06": 86.0, "PBEsol": 70.5}}, "lowest_form": {"charge": 1, "net_spin_μB": 0, "structure_in_r²SCAN": {"point_group_within_0.04_Å": "m", "in_words": "One Br has 3 Cd at 2.80 to 2.95 Å and 1 Te at 3.10 Å, and lies 1.03 Å from a site of Te, which in the perfect crystal has 4 neighbours at a mean 2.84 Å. One Cd has 3 Te at 2.72 to 2.73 Å, and lies 0.85 Å from a site of Cd, which in the perfect crystal has 4 neighbours at a mean 2.84 Å. One Te lies between the sites, with 1 Cd at 2.72 Å, 1 Te at 2.81 Å and 1 Br at 3.10 Å. The host's other largest moves are Te by 0.45 Å, Cd by 0.44 Å, Te by 0.35 Å and Te by 0.35 Å.", "nearest_atoms_Å": ["Cd 0.79 -0.79 -1.86", "Te 0.70 -0.70 0.86", "Br -1.49 1.49 0.99", "Te -0.92 -2.62 -2.95", "Te 2.62 0.92 -2.94", "Cd -2.72 2.72 -1.20", "Te 2.68 -2.68 0.97", "Cd -2.42 -0.95 2.38", "Cd 0.95 2.42 2.38"]}, "Bader_charges_and_volumes_in_r²SCAN": "Br -0.60 e and 36.7 Å³; Cd +0.58 e and 28.3 Å³; Te -0.27 e and 40.5 Å³; the perfect host's Cd +0.62 e and 24.9 Å³; the perfect host's Te -0.62 e and 45.6 Å³", "elastic_dipole_eV": {"r²SCAN": [8.2, 8.2, 12.7, -1.2, 1.2, -1.0], "HSE06": [8.5, 8.5, 12.9, -1.0, 1.0, -1.1], "PBEsol": [7.3, 7.3, 11.5, -1.5, 1.5, -0.4]}, "relaxation_volume_Å3": {"r²SCAN": 38.5, "HSE06": 40.5, "PBEsol": 33.8}, "relaxation_volume_with_the_Fermi_level_at_the_conduction_band_Å3": {"r²SCAN": 51.3, "HSE06": 54.3, "PBEsol": 45.1}}, "saddle": {"charge": 1, "net_spin_μB": 0, "structure_in_r²SCAN": {"point_group_within_0.04_Å": "m", "in_words": "One Br lies between the sites, with 1 Te at 2.54 Å and 2 Cd at 2.93 Å. One Te has 1 Br at 2.54 Å and 2 Cd at 2.87 Å, and lies 0.99 Å from a site of Te, which in the perfect crystal has 4 neighbours at a mean 2.84 Å. The host's other largest moves are Cd by 0.72 Å, Cd by 0.72 Å, Cd by 0.52 Å and Cd by 0.45 Å.", "nearest_atoms_Å": ["Te 0.12 -0.12 -1.26", "Br -0.12 0.12 1.26", "Cd 2.04 -2.04 -2.17", "Cd -1.79 1.79 -2.22", "Cd -1.96 -2.08 1.84", "Cd 2.08 1.96 1.84"]}, "Bader_charges_and_volumes_in_r²SCAN": "Br -0.43 e and 33.9 Å³; Te -0.09 e and 43.5 Å³", "elastic_dipole_eV": {"r²SCAN": [9.7, 9.7, 11.9, 0.2, -0.2, -0.4], "HSE06": [9.9, 9.9, 12.0, 0.0, 0.0, -0.3], "PBEsol": [9.3, 9.3, 11.5, 0.1, -0.1, -0.6]}, "relaxation_volume_Å3": {"r²SCAN": 41.4, "HSE06": 43.0, "PBEsol": 38.7}, "relaxation_volume_with_the_Fermi_level_at_the_conduction_band_Å3": {"r²SCAN": 54.1, "HSE06": 56.8, "PBEsol": 50.0}}, "hop": {"largest_moves_between_its_ends": "Te by (-1.6, -1.6, 0.1) Å and Cd by (0.9, 0.9, 0.0) Å", "barrier_eV": {"r²SCAN": 0.53, "HSE06": 0.51, "PBEsol": 0.52}, "migration_dipole_eV": {"r²SCAN": [0.0, 0.0, 2.2, 0.2, -0.2, -0.4], "HSE06": [-0.1, -0.1, 2.0, 0.0, 0.0, -0.3], "PBEsol": [0.6, 0.6, 2.7, 0.1, -0.1, -0.6]}, "migration_volume_Å3": {"r²SCAN": 2.8, "HSE06": 2.5, "PBEsol": 5.0}, "slopes_of_the_barrier": {"meV_per_%_of_biaxial_strain": {"(0 0 1)": {"r²SCAN": 30, "HSE06": 28, "PBEsol": 26}, "(0 1 0), (1 0 0)": {"r²SCAN": -22, "HSE06": -20, "PBEsol": -25}}, "meV_per_%_of_strain_under_uniaxial_stress": {"[1 1 0]": {"r²SCAN": 19, "HSE06": 17, "PBEsol": 19}, "[1 -1 0]": {"r²SCAN": 11, "HSE06": 10, "PBEsol": 7}, "[1 0 -1], [0 1 1]": {"r²SCAN": -13, "HSE06": -10, "PBEsol": -14}, "[0 1 -1], [1 0 1]": {"r²SCAN": -9, "HSE06": -10, "PBEsol": -12}}}, "classical_rates_with_an_assumed_prefactor_of_1e13_per_s": {"at_400_°C": {"log10_of_hops_per_s": {"r²SCAN": 9.1, "HSE06": 9.2, "PBEsol": 9.1}, "factor_at_1_GPa_of_pressure": {"r²SCAN": 0.74, "HSE06": 0.77, "PBEsol": 0.59}, "range_of_the_methods_in_decades": 0.1}}}, "agreement_of_the_methods": "Each of the defect's volumes and slopes has 3 methods. Of the 11 that aren't close to zero, they agree on every sign, and their range is a median 17% of the largest size.", "series_in_r²SCAN": {"hydrostatic_pressure": {"volume_change_%": [-1.5, 0.0, 1.5], "pressure_GPa": [0.63, 0.0, -0.58], "lowest_form": {"mean_distance_from_Br_to_its_3_nearest_Cd_Å": [2.894, 2.903, 2.918]}, "saddle": {"mean_distance_from_Br_to_its_1_nearest_Te_Å": [2.542, 2.542, 2.542]}, "barrier_eV": [0.538, 0.526, 0.517]}, "biaxial_strain_on_(0 0 1)_unless_another_is_named": {"strain_%": [-2.0, -1.0, 0.0, 1.0, 2.0], "stress_GPa": [-0.84, -0.41, 0.0, 0.38, 0.74], "volume_change_per_unit_strain": 0.65, "lowest_form": {"plane": ["(0 0 1)", "(0 0 1)", null, "(0 1 0)", "(0 1 0)"], "mean_distance_from_Br_to_its_3_nearest_Cd_Å": [2.889, 2.894, 2.903, 2.926, 2.956]}, "saddle": {"plane": ["(0 0 1)", "(0 0 1)", null, "(0 1 0)", "(0 1 0)"], "mean_distance_from_Br_to_its_1_nearest_Te_Å": [2.542, 2.542, 2.542, 2.544, 2.543]}, "barrier_eV": [0.598, 0.564, 0.526, 0.553, 0.592]}, "uniaxial_stress_along_[1 1 0]_unless_another_is_named": {"strain_%": [-1.0, 0.0, 1.0], "stress_GPa": [-0.4, 0.0, 0.39], "volume_change_per_unit_strain": 0.33, "lowest_form": {"direction": ["[1 1 0]", null, "[0 1 -1]"], "mean_distance_from_Br_to_its_3_nearest_Cd_Å": [2.893, 2.903, 2.922]}, "saddle": {"direction": ["[1 1 0]", null, "[1 0 -1]"], "mean_distance_from_Br_to_its_1_nearest_Te_Å": [2.543, 2.542, 2.543]}, "barrier_eV": [0.551, 0.526, 0.549]}}, "run_times": ["r²SCAN relaxation and search for lower states of the perfect supercell, in the DFT code (256 atoms): 874 s on 32 vCPUs (Intel Xeon).", "r²SCAN relaxation and search for lower states, in the DFT code (257 atoms): 1,278 s on 32 vCPUs (AMD EPYC 9755).", "r²SCAN relaxations and searches for lower states under strain of the perfect supercell, in the DFT code, 6 runs (256 atoms): 649 to 2,309 s each on 32 vCPUs (AMD EPYC, AMD EPYC 9755, Intel Xeon 6975P-C).", "r²SCAN relaxations and searches for lower states under strain, in the DFT code (257 atoms): 6,551 s on 32 vCPUs (Intel Xeon 6975P-C).", "r²SCAN saddle search and search for lower states, in the DFT code (257 atoms): 4,516 s on 32 vCPUs (AMD EPYC 9755).", "r²SCAN saddle searches and searches for lower states under strain, in the DFT code (257 atoms): 12,149 s on 32 vCPUs (Intel Xeon 6975P-C).", "HSE06 relaxation and search for lower states of the perfect supercell, in the DFT code (256 atoms): 171 s on one H100.", "HSE06 relaxation and search for lower states, in the DFT code (257 atoms): 184 s on one H100.", "HSE06 saddle search and search for lower states, in the DFT code (257 atoms): 604 s on one H100.", "PBEsol relaxation and search for lower states of the perfect supercell, in the DFT code (256 atoms): 576 s on 32 vCPUs (AMD EPYC 9755).", "PBEsol relaxation and search for lower states, in the DFT code (257 atoms): 938 s on 32 vCPUs (Intel Xeon 6975P-C).", "PBEsol saddle search and search for lower states, in the DFT code (257 atoms): 888 s on 32 vCPUs (AMD EPYC 9755)."]}